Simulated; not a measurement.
{"formula": "ZrNb2Si2", "space_group": "P4/mbm", "property": "plasma frequency and Fermi velocity", "method": {"name": "r²SCAN", "program": "The DFT code and BoltzTraP2 26.3.1", "known_error": "In our tests on 28 metals, its plasma frequencies missed the measured ones by 13% in the median and were mostly too high, most of all in the magnets Fe and FeSn, at 1.7 and 2.6 times the measured."}, "notes": ["BoltzTraP2 interpolated the bands from 804 irreducible k-points. The sums over the Fermi surface are at 300 K, without spin–orbit coupling. The plasma frequency is Drude's, unscreened. All electrons are taken to have one mean free path λ, which isn't calculated. Correlations that make electrons heavier are left out."], "structure": {"cell": {"a": 6.904, "c": 3.498}, "sites": [["Zr", "2a", 0, 0, 0], ["Nb", "4h", 0.1708, 0.6708, 0.5], ["Si", "4g", 0.376, 0.876, 0]], "relaxed_in": "r²SCAN", "starting_structure": "a calculated one from the Open Quantum Materials Database"}, "values": {"plasma_frequency_eV": 2.71, "rms_fermi_velocity_1e5_m_per_s": 4.31, "resistivity_times_mean_free_path_1e-16_ohm_m2": 30.7, "lowest_plasma_frequency_eV": 2.49, "highest_plasma_frequency_eV": 3.09, "resistivity_times_mean_free_path_along_best_axis_1e-16_ohm_m2": 23.9, "resistivity_times_mean_free_path_along_worst_axis_1e-16_ohm_m2": 35.8}, "ground_state": {"method": "r²SCAN", "program": "dft", "energy_above_hull_meV_per_atom": 65, "magnetic_order": "none"}, "notes_on_the_results": {"notes": ["The plasma frequency is 2.49 eV in the ab plane and 3.09 along c, with a root mean square of 2.71. On their own k-mesh, these sums have 0.25 states per eV and atom at the Fermi level.", "The resistivity times λ is 35.8 × 10⁻¹⁶ Ω m² in the ab plane and 23.9 along c, with a harmonic mean of 30.7."]}, "run_times": {"this_property": ["r²SCAN single point with band energies (10 atoms, 252 k-points, bands at 60 k-points): 14 s on 4 vCPUs (AMD EPYC).", "r²SCAN single point with band energies, 6 runs (10 atoms, 252 k-points): from 7 s (bands at 130 k-points) to 17 s (bands at 804 k-points) on 16 vCPUs, summing to 72 s.", "BoltzTraP2, band interpolation and Boltzmann transport, 4 runs (10 atoms, 7 bands): from 4 s (130 irreducible k-points) to 8 s (804 irreducible k-points) on 4 vCPUs (AMD EPYC), summing to 22 s.", "Together these used 22 vCPU-minutes."]}}